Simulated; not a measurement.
{"formula": "MgO", "space_group": "Ibam", "property": "relaxed structure and formation energy", "method": {"name": "r²SCAN", "program": "dft", "known_error": "On oxides and halides in our tests, it missed measured formation enthalpies by 0.07 eV per atom and volumes by 1% on average. Its competing phases and elements may have used any of our builds. Put on one zero, their energies agreed within 0.13 meV per atom in nine of ten, but about one magnetic run in fifty ended in another state."}, "notes": ["A learned potential took the relaxation's first steps, and DFT finished it. No distortion of lower symmetry was looked for, except any that an order of spins or orbitals brings, so the crystal may be unstable against one.", "The hull is built from a list of measured and predicted phases of these elements, in the same method. Most of those were relaxed by a learned potential and then loosely by DFT, which in a few left the potential's cell as it was.", "A label such as Mg1 counts that element's sites, in the structure's order.", "The formation energy is relative to hcp Mg and O₂ molecules.", "The gap in r²SCAN is typically 20 to 30% too narrow, by our tests."], "structure": {"cell": {"a": 6.121, "b": 14.406, "c": 4.159}, "sites": [["Mg", "8j", 0.1642, 0.1899, 0], ["Mg", "8j", 0.1662, 0.4293, 0], ["O", "8j", 0.1649, 0.8099, 0], ["O", "8j", 0.1703, 0.5706, 0]], "relaxed_in": "r²SCAN", "before_relaxation": {"source": "a calculated one from the Alexandria database", "space_group": "Ibam", "cell": {"a": 6.212, "b": 14.522, "c": 4.214}, "sites": [["Mg", "8j", 0.1639, 0.1898, 0], ["Mg", "8j", 0.1652, 0.4292, 0], ["O", "8j", 0.1642, 0.81, 0], ["O", "8j", 0.1699, 0.5708, 0]]}}, "values": {"formation_energy_eV_per_atom": -2.867, "energy_above_hull_meV_per_atom": 105, "cohesive_energy_eV_per_atom": 5.14, "band_gap_eV": 3.75, "gap_is_direct": true, "least_direct_gap_eV": 3.75, "density_g_per_cm3": 2.92, "volume_Å3_per_atom": 11.46, "magnetic_order": "none", "dimensions_of_bonding": 3, "is_polar": false, "nearest_neighbours_Å": {"Mg–O": 1.99}, "neighbours": {"Mg1": "5 O at 1.99 to 2.08 Å [MgO₅ trigonal bipyramid]", "Mg2": "5 O at 2.01 to 2.08 Å", "O1": "5 Mg (2 at 2.01, 1 at 2.02 and 2 at 2.08 Å)", "O2": "5 Mg at 1.99 to 2.08 Å"}, "shortest_distances_of_other_pairs_Å": {"Mg–Mg": 2.88}, "lowest_mixture_of_other_formulas": [{"formula": "MgO2", "space_group": "Pa-3", "share_of_atoms": 0.75, "formation_energy_eV_per_atom": -1.87, "structure_is_from": "the Materials Project"}, {"formula": "Mg", "share_of_atoms": 0.25}], "energy_above_that_mixture_meV_per_atom": -1465}, "measured": ["Measured on MgO (Fm-3m): band gap 7.83 eV.", "Measured on MgO (Fm-3m): band gap 7.8 eV (direct).", "Measured on MgO (rock-salt, Fm-3m): band gap 8.0 eV (approximate value).", "Measured on MgO (magnesia, Fm-3m): band gap 7.8 eV.", "Measured on MgO (Fm-3m): band gap 7.7 eV (approximate).", "Measured on MgO (Fm-3m): cohesive energy 1013 kJ/mol (sum over several changes of state).", "Measured on MgO (Fm-3m): cohesive energy 1000 kJ/mol (not a direct heat of vaporisation).", "Measured on MgO (Fm-3m): cohesive energy 1000 kJ/mol (enthalpy of atomization).", "Measured on MgO (periclase, Fm-3m): density 3.58 g/cm³ (298 K).", "Measured on MgO (magnesia, Fm-3m): density 3.58 g/cm³.", "Measured on MgO (rock salt, Fm-3m): density 3.579 g/cm³ (293 K, bulk density).", "Measured on MgO (periclase, Fm-3m): formation enthalpy -143.84 kcal/mol, or -3.1188 eV/atom.", "Measured on MgO (NaCl type, Fm-3m): formation enthalpy -601.7 kJ/mol (298 K).", "Measured on MgO (periclase): formation enthalpy -143.81 kcal/mol (single crystal, 298.15 K, macrocrystal).", "Measured on MgO (Fm-3m): volume 9.35 Å³/atom (300 K, diffraction).", "Measured on MgO (Fm-3m): volume 9.34 Å³/atom (296 K, diffraction).", "Measured on MgO (Fm-3m): volume 9.33 Å³/atom (diffraction)."], "notes_on_the_results": {"notes": ["Through its 5 O, Mg1 shares edges with 6 Mg, and corners with 8 Mg (Mg–O–Mg 118 to 180°). Through its 5 O, Mg2 shares edges with 7 Mg, and corners with 6 Mg (Mg–O–Mg 118 to 179°).", "The crystal lies 105 meV per atom above another structure of this formula, a measured one (COD 9006768) in space group Fm-3m. That structure has a formation energy of −2.973 eV per atom and 9.3 Å³ per atom, and is listed with 2 atoms in its primitive cell. On its own mesh of k-points, that structure's gap is 5.7 eV in r²SCAN.", "No moments survive from a start with parallel spins.", "The band gap is direct, at Γ."]}, "run_times": {"relaxation_and_ground_state": ["The learned potential PET-MAD, first guess at the structure, which DFT may not use (16 atoms): 13 s on 4 vCPUs (Intel Xeon).", "r²SCAN single point, 2 runs (16 atoms): 10 s (48 k-points, spin-polarised) and 15 s (240 k-points) on 4 vCPUs (AMD EPYC).", "r²SCAN relaxation (16 atoms, 48 k-points, 4 steps): 10 s on 4 vCPUs (AMD EPYC).", "r²SCAN single point with band energies (16 atoms, 48 k-points, bands at 78 k-points): 7 s on 16 vCPUs (AMD EPYC).", "r²SCAN single point with band energies (16 atoms, 48 k-points, bands at 4 k-points): 7 s on 4 vCPUs (AMD EPYC).", "Together these used 5.5 vCPU-minutes."]}}